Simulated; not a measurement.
{"formula": "Yb2(CN2)3", "space_group": "R-3c", "property": "relaxed structure and formation energy", "method": {"name": "r²SCAN", "program": "our DFT code", "known_error": "On compounds other than oxides and halides in our tests, it missed measured formation enthalpies by 0.06 eV per atom and volumes by 1.6% on average."}, "notes": ["A learned potential took the relaxation's first steps, and DFT finished it. No distortion of lower symmetry was looked for, except any that an order of spins or orbitals brings, so the crystal may be unstable against one.", "The values with spin–orbit coupling rest on a further run, with no atom moved and the spins started along c. All the others leave it out. In our tests on six compounds, our DFT code and VASP differed by 0.01 eV per atom on average in the coupling's effect on the formation energy.", "The hull is built from a list of measured and predicted phases of these elements, in the same method. Most of those were relaxed by a learned potential and then loosely by DFT, which in a few left the potential's cell as it was.", "The formation energy is relative to fcc Yb, graphite and N₂ molecules.", "r²SCAN binds trivalent Yb too weakly, by about 0.6 eV for each Yb atom beyond its usual error, and divalent YbCl₂ by 0.4, in our tests against measurement. It also puts Yb's filled 4f levels too high, which narrows the gap of a compound of divalent Yb or closes it.", "Beside the open 4f shell of trivalent Ce, Eu or Yb, the gap in r²SCAN usually opens at the 4f levels, and was 4 to 8 times too narrow in our tests on five oxides.", "r²SCAN can choose the wrong magnetic order, or give one to a crystal that really has none."], "caution": "Some of these results are doubtful; see the notes after them.", "values": {"formation_energy_eV_per_atom": -0.742, "energy_above_hull_meV_per_atom": 0, "cohesive_energy_eV_per_atom": 5.8, "band_gap_eV": 0.35, "gap_is_direct": true, "least_direct_gap_eV": 0.35, "density_g_per_cm3": 4.56, "volume_Å3_per_atom": 15.45, "magnetic_order": "ferromagnetic", "kind_of_order_is_decided_in_this_method": false, "net_moment_μB_per_formula_unit": 2.0, "formation_energy_with_spin_orbit_eV_per_atom": -0.763, "band_gap_with_spin_orbit_eV": 0.33, "dimensions_of_bonding": 3, "is_polar": false, "nearest_neighbours_Å": {"C–N": 1.22, "Yb–N": 2.3}, "neighbours": {"Yb": "6 N (3 at 2.30 and 3 at 2.35 Å) [YbN₆ octahedron, angles 77 to 104°]", "C": "2 N at 1.22 Å (178° apart)", "N": "1 C at 1.22 Å and 2 Yb at 2.30 and 2.35 Å"}, "shortest_distances_of_other_pairs_Å": {"Yb–Yb": 3.64}, "lowest_mixture_of_other_formulas": [{"formula": "YbCN2", "space_group": "R-3m", "share_of_atoms": 0.727, "formation_energy_eV_per_atom": -0.968, "structure_is_by_analogy": true}, {"formula": "N2", "space_group": "Pa-3", "share_of_atoms": 0.182, "formation_energy_eV_per_atom": -0.016, "structure_is_from": "the Materials Project"}, {"formula": "C", "share_of_atoms": 0.091}], "energy_above_that_mixture_meV_per_atom": -36}, "structure": {"cell": {"a": 6.293, "c": 29.728}, "sites": [["Yb", "12c", 0, 0, 0.1641], ["C", "18e", 0.2968, 0, 0.25], ["N", "36f", 0.0049, 0.4076, 0.9557]], "relaxed_in": "r²SCAN", "before_relaxation": {"source": "a calculated one from the Materials Project", "space_group": "R-3c", "cell": {"a": 6.409, "c": 31.235}, "sites": [["Yb", "12c", 0, 0, 0.1645], ["C", "18e", 0.2984, 0, 0.25], ["N", "36f", 0.0067, 0.4007, 0.9546]]}}, "notes_on_the_results": {"notes": ["Opposed spins lay about as low or lower in the rougher runs, and that order may not have been relaxed in the structure by which parallel spins then gained, so the kind of order isn't decided.", "Through its 6 N, Yb shares edges with 3 Yb. That count leaves out C.", "Learned potentials relaxed some other structures of this formula and put them higher, and DFT didn't calculate them, so one may still be lower. The nearest is in space group C2/m, and is estimated to lie about 10 meV per atom higher.", "The relaxed crystal is itself among the listed phases, one from the Materials Project, and the Materials Project or the COD lists a sample in its space group.", "A distortion to a lower symmetry strains the crystal by up to 0.2% and shifts atoms by up to 0.02 Å, which is averaged out in the structure that is given.", "The band gap is direct, at the zone-boundary point k = (0, 0.5, 1). Both edges of the gap belong to the minority spin. The conduction bands are as low at a point near k = (0.33, 0.33, 0), to within 0.01 eV. Here k is in the reciprocal axes of the conventional cell.", "Spin–orbit coupling changes the gap by at most a third, and on average narrows the direct gaps by under a third of the least one, so the bands are taken not to be inverted by it."]}, "run_times": {"relaxation_and_ground_state": ["Our DFT code, r²SCAN single point, 2 runs (22 atoms, spin-polarised): 37 s (36 k-points) and 48 s (64 k-points, light settings) on 4 vCPUs (AMD EPYC).", "Our DFT code, r²SCAN single point, 27 runs: from 8 s (22 atoms, 196 k-points, light settings) to 29 min (44 atoms, 54 k-points, spin-polarised) on 16 vCPUs, summing to 2.2 h.", "Our DFT code, r²SCAN relaxation, 3 runs (22 atoms, spin-polarised): from 1.8 min (108 k-points, 8 steps) to 19 min (64 k-points, 12 steps) on 16 vCPUs (AMD EPYC), summing to 36 min.", "Our DFT code, r²SCAN relaxation (44 atoms, 32 k-points, spin-polarised, 6 steps): 13 min on 32 vCPUs (AMD EPYC).", "Our DFT code, r²SCAN relaxation, with its SCF unconverged, 3 runs (spin-polarised): from 2.5 min (22 atoms, 64 k-points) to 2.9 min (44 atoms, 32 k-points) on 16 vCPUs (AMD EPYC), summing to 8.1 min.", "Our DFT code, r²SCAN single point with band energies, 4 runs (22 atoms, spin-polarised): from 3.2 min (32 k-points, bands at 20 k-points) to 7.0 min (108 k-points, bands at 142 k-points) on 16 vCPUs (AMD EPYC), summing to 24 min.", "Our DFT code, r²SCAN single point with band energies, with its SCF unconverged (22 atoms, 32 k-points, bands at 20 k-points, spin-polarised): 1.7 min on 16 vCPUs (AMD EPYC).", "Our DFT code, r²SCAN+SOC single point with band energies, 2 runs (22 atoms, 32 k-points): 21 min (bands at 20 k-points) and 39 min (with a search for the band edges over many further k-points) on 16 vCPUs (AMD EPYC).", "Together these used 77 vCPU-hours."]}}